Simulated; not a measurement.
{"formula": "Ca2CuTeO6", "space_group": "P2_1/c", "property": "magnetic ordering temperature, exchange couplings and magnons", "method": {"name": "r²SCAN+U (U = 3 eV on Cu) fit to collinear orders' energies, with a classical Monte Carlo", "program": "The DFT code and UppASD 6.0.2", "known_error": "Our tests had too few crystals with such spins to give its error."}, "notes": ["These values belong to the calculated collinear order, which may well not be the real one, and another order would have others.", "The couplings are from the energies of collinear orders, with the relaxed crystal held. 18 runs were made, in cells of up to 40 atoms. The k-meshes have 18 to 36 points.", "Without a U, this fit gave KCuF₃ five times its measured temperature, so with spins on Cu its temperatures may be far too high.", "The model leaves out anisotropy, which can hold a collinear order against a small gain.", "The Curie–Weiss temperature is much rougher than an ordering temperature, and can have the wrong sign where couplings compete.", "A coupling's neighbours are the number of such pairs that an atom of its first site has, on average.", "With the same couplings, quantum spins S would have mean-field and Curie–Weiss temperatures (S + 1)/S times as large as these classical ones.", "With a U the couplings and magnons may still be too strong. Classical spins order too low, which can hide that in the temperature.", "The values leave out spin–orbit coupling.", "The remaining notes are on the crystal's structure and ground state.", "In our tests on ten oxides and oxychlorides of divalent Cu, the gap in r²SCAN with a U missed measured ones by 0.4 eV on average, and was from 1.0 too narrow to 0.4 too wide.", "r²SCAN+U can choose the wrong magnetic order, or give one to a crystal that really has none."], "caution": "Some of these results are doubtful; see the notes after them.", "values": {"neel_temperature_K": null, "mean_field_temperature_K": null, "curie_weiss_temperature_K": -15, "model_keeps_the_order": false, "magnon_bandwidth_meV": null, "mean_spins_with_what_they_induce_μB": {"Cu": 1.0}, "chief_couplings": [{"pair": "Cu–Cu", "distance_Å": 5.45, "neighbours": 4, "spins": "opposed", "J_meV": -0.49}, {"pair": "Cu–Cu", "distance_Å": 5.45, "neighbours": 4, "spins": "opposed", "J_meV": -0.12}, {"pair": "Cu–Cu", "distance_Å": 5.52, "neighbours": 2, "spins": "parallel", "J_meV": -0.14}, {"pair": "Cu–Cu", "distance_Å": 5.71, "neighbours": 2, "spins": "parallel", "J_meV": -0.36}, {"pair": "Cu–Cu", "distance_Å": 7.45, "neighbours": 2, "spins": "parallel", "J_meV": -0.19}, {"pair": "Cu–Cu", "distance_Å": 7.95, "neighbours": 2, "spins": "parallel", "J_meV": -0.01}]}, "structure": {"cell": {"a": 5.521, "b": 5.715, "c": 9.267, "beta": 126.46}, "sites": [["Ca", "4e", 0.2587, 0.0579, 0.7498], ["Cu", "2a", 0, 0, 0], ["Te", "2d", 0.5, 0, 0.5], ["O", "4e", 0.1548, 0.0344, 0.2496], ["O", "4e", 0.2599, 0.6818, 0.0457], ["O", "4e", 0.3713, 0.2182, 0.0498]], "relaxed_in": "r²SCAN+U (U = 3 eV on Cu)", "starting_structure": "a calculated one from the Alexandria database"}, "ground_state": {"method": "r²SCAN+U", "program": "dft", "energy_above_hull_meV_per_atom": 20, "magnetic_order": "antiferromagnetic"}, "notes_on_the_results": {"notes": ["They are fitted to E = −Σ J e·e over pairs of unit vectors, so a positive J favours parallel spins. There are 7 couplings, out to 9.3 Å, which take in those of longer bonds. Of the couplings, 1 is too small to tell from none, and taken as none. The fit has no separate term for one bond within that reach, at 7.95 Å, so its coupling is either missing or taken in by others. The fit misses the energies by 0.01 meV per spin, where those energies span 2.7 meV per spin. One of the orders lies 0.20 meV per spin below the calculated order.", "All of one atom's couplings add up to: Cu +1.05 meV. In such a sum each counts as positive where it favours this order. In the model, parallel spins lie 2.5 meV per spin above this order, with the structure held.", "Cooled in UppASD, the model ends in a spiral or canted state, 0.36 meV per spin below this order. That gain is 40.5% of the cooled state's energy. In that state the Cu–Cu pairs at 5.45 Å that are opposed in this order have a mean cosine of 0.00, and the Cu–Cu pairs at 5.71 Å that are parallel in this order have a mean cosine of −0.50.", "In a classical Monte Carlo (UppASD) the cooled state orders at 3.8 K, against 6.9 K in mean field. Since that state isn't the collinear order that was calculated, neither of its temperatures is given as a value."]}, "run_times": {"this_property": ["r²SCAN+U single point, 17 runs (spin-polarised): from 12 s (20 atoms, 36 k-points) to 28 s (40 atoms, 24 k-points) on 16 vCPUs (AMD EPYC), summing to 5.2 min.", "r²SCAN+U single point (20 atoms, 36 k-points, spin-polarised): 24 s on 4 vCPUs (AMD EPYC).", "UppASD, classical Heisenberg Monte Carlo temperature scan with the model's ground state (2 spins and 16 couplings per cell, supercells of some thousands of spins): 46 s on 16 vCPUs (AMD EPYC).", "Together these used 97 vCPU-minutes."]}}